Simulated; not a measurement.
{"formula": "Rb2Te2", "space_group": "P-62m", "property": "spin–orbit splittings at the band edges", "method": {"name": "r²SCAN with spin–orbit coupling", "program": "dft", "known_error": "In our tests on 11 semiconductors with no atom heavier than tellurium, r²SCAN's split-off energies were typically 5% under the measured ones (in Carrier and Wei, arXiv:cond-mat/0403409), while its gaps are usually too narrow, and its spin splittings have had only one test against measurement (Sakano et al., arXiv:1205.3005)."}, "notes": ["The bands, and so the gap, were made self-consistent with spin–orbit coupling, with no atom moved.", "The remaining notes are on the crystal's structure and ground state.", "A real form can lie above another if it is made at high pressure or temperature. DFT can also misrank two forms, as r²SCAN puts rutile above anatase, and hcp Co above bcc.", "Without spin–orbit coupling, a narrow gap in r²SCAN+rVV10 of a compound of Sb, Te, Hg or Tl can be too wide as well as too narrow.", "With spin–orbit coupling a gap in r²SCAN+rVV10 is usually too narrow, so it needn't be nearer the real one than the gap without."], "caution": "The crystal's structure or ground state is in some doubt; see the notes after the results.", "values": {"r²SCAN_gap_without_the_coupling_eV": 0.72, "r²SCAN_gap_with_the_coupling_eV": 0.5, "valence_top_at": "Γ", "conduction_bottom_at": "A", "valence_spin_splitting_meV": 0, "valence_spin_splitting_coefficient_α_eV_Å": "under 0.05", "conduction_spin_splitting_meV": 0, "conduction_spin_splitting_coefficient_α_eV_Å": "under 0.05"}, "structure": {"cell": {"a": 9.911, "c": 6.579}, "sites": [["Rb", "3f", 0.3192, 0, 0], ["Rb", "3g", 0.6531, 0, 0.5], ["Te", "2e", 0, 0, 0.2876], ["Te", "4h", "1/3", "2/3", 0.2135]], "relaxed_in": "r²SCAN+rVV10", "starting_structure": "a calculated one from the Materials Project"}, "ground_state": {"method": "r²SCAN+rVV10", "program": "dft", "energy_above_hull_meV_per_atom": 31, "magnetic_order": "none"}, "notes_on_the_results": {"notes": ["Without the coupling, the conduction edge at A has three levels within 193 meV. With it, the second pair of levels there lies 127 meV higher than the first, and the third 189 meV higher. The closest fit to one threefold level has a split-off energy of under 1 meV. That doesn't count as a value, since unrelated levels can fit so small an energy by chance.", "Without the coupling, the valence edge isn't a threefold level that lies clear of the other bands, so it gets no split-off energy.", "Spins at the valence edge: the band's two branches lie within 1 meV of each other. Near Γ they have no splitting that is linear in k, or one with a coefficient under 0.05 eV Å.", "Spins at the conduction edge: the band's two branches lie within 1 meV of each other. Near A they have no splitting that is linear in k, or one with a coefficient under 0.05 eV Å.", "The remaining notes are on the crystal's structure and ground state.", "The crystal lies 31 meV per atom above another structure of this formula, one from the Materials Project in space group Pbam."]}, "run_times": {"this_property": ["r²SCAN single point, 2 runs (12 atoms): 20 s (36 k-points) and 25 s (96 k-points) on 4 vCPUs (AMD EPYC).", "r²SCAN single point with band energies (12 atoms, 80 k-points, bands at 35 k-points): 17 s on 16 vCPUs (AMD EPYC).", "r²SCAN single point with band energies (12 atoms, 80 k-points, bands at 6 k-points): 30 s on 4 vCPUs (AMD EPYC).", "r²SCAN+SOC single point with band energies (12 atoms, 36 k-points, with a search for the band edges over many further k-points): 85 s on 16 vCPUs (AMD EPYC).", "Together these used 32 vCPU-minutes."]}}